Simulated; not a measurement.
{"title": "A matched pair for the selective deposition of HfO₂: HfCl₄, with BuCCH as the inhibitor, on Cu(111) and on HfO₂", "precursor": "HfCl₄ [hafnium tetrachloride]", "inhibitor": "BuCCH [1-hexyne]", "co-reactant": "H₂O [water]", "series": ["Selective deposition: HfCl₄ [hafnium tetrachloride], after each inhibitor, on two surfaces. The first is bare Cu(111), and the second is amorphous HfO₂ with 6.7 OH per nm²"], "method": "Plane-wave PAW DFT, on periodic slabs. Learned potentials quenched any glass and proposed the poses and paths, and r²SCAN+rVV10 refined the lowest, so it gives the structures, bond lengths and charges. The other functionals' energies are single points on those structures, with hybrids only where the slab has a gap. A lower pose or path may exist, and only a few sorts of first reaction were searched. On a layer those were up to three sorts at what is left of the surface, and one attack on the inhibitor.", "known_errors": "Such calculations failed our test of whether they predict a measured selectivity. A kinetic rule, which we fixed beforehand, turned their energies into a call of growth on one surface, on the other, or with no selectivity. It was right for 22 of 50 published cases (44%), where always saying “no selectivity” is right for 25. Of the 25 selective cases it got 6 and had 3 backwards, and it called 9 of the other 25 selective. Where all the functionals agreed it was right for 19 of 38. On 24 further cases it got 11, as does that same guess. This tests the slabs, the energies and that rule together, and says nothing of any one energy's accuracy. The simpler comparisons of rates that are given here weren't tested themselves, and neither they nor the methods' agreement should be read as a forecast of whether or where a film grows. Each surface is one small, ideal patch, which is taken to stay as it is. A rate is that of the most reactive site that was found, however scarce, so a face with few such sites can seem as reactive as one with many. Steps, grain boundaries, dirt, later reactions, the precursor's decomposition in the gas and the growth of nuclei are left out, so a ratio of first steps' rates isn't a film's selectivity. This method's transition states missed our check against measurements: r²SCAN+rVV10 put 18 of 19, mostly of small molecules on silicon and metals, lower against the gas than experiments do, and was off by 0.38 eV on average (76% of their mean size, or 3.7 decades in a rate at 250 °C), and rev-vdW-DF2 by 0.30 eV (59%). A second check judged r²SCAN+rVV10's mean errors by pass marks that we fixed beforehand. Its measurements are mostly of small molecules, and its desorptions mostly of weakly bound ones, near 200 K. The 55 free-energy barriers to desorption from metals were 22% off, mostly too high, which passes, but is no better than guessing one value for all (rev-vdW-DF2 was 30% off, mostly too low, and misses). Without Au and Ag r²SCAN+rVV10's error is 32%, which would miss. The 31 on bare oxides and graphite were 18% off, which passes (rev-vdW-DF2 was 29% off, and misses). The 20 prefactors of desorption were 1.5 decades off, mostly too high, which only just passes, but is no better than guessing one value for all. The 16 free-energy barriers to a first reaction on metals were 26% off, mostly too low, which misses (rev-vdW-DF2 was 26% off, mostly too low, and misses). The 14 free-energy barriers to a layer's decomposition on metals were 51% off, mostly too high, which misses, and is no better than guessing one value for all (rev-vdW-DF2 was 50% off, and misses). The worst was four times too high, in a perfect layer that left its fragments no free site, and 3 more layers gave no value. The 10 chances that a precursor reacts at a collision were 4.2 decades off, too high in 8, which misses, and is no better than guessing one value for all (rev-vdW-DF2 was 4.0 decades off, too high in 8, and misses). About half of those references are our estimates from the dose that saturates a face, whereas the calculation is for its best site. The 12 chances that H₂ or CH₄ reacts at a collision with a metal were 1.6 decades off, too high in 12, which passes (rev-vdW-DF2 was 1.0 decades off, too high in 10, and passes). The 43 full layers' densities were 27% off, which misses. On metals the outcome was right for 42 of 43 molecules that react on heating, and 18 of 27 that leave whole, which misses. Another 5 of its slowest cases hadn't ended. No rate was checked for a precursor of Mo, Ru or Hf, on a native oxide, or for any precursor on a layer.", "definitions": "Energies are electronic ones, in eV, with no zero-point term. A binding energy, a top and a reaction energy count from the surface and the molecule apart, and are negative where they lie lower. A reaction's top is its highest saddle, or what stands in for one, and its products may lie higher still. Its barrier is that top above the whole molecule's bound state, as it's given. No barrier was searched between that state and the gas or a path's start, so the desorption barrier is taken as the binding's size. A reaction's values are those of the site where its path was followed, and its product may lie lower at another. A table of the fastest reaction's rates takes each method's own fastest at each temperature. But on a layer each reaction's way in from the gas was followed too, and gives the top where it's the harder step. A layer's loss counts from the intact layer, with any co-reactant apart. It's that of one of the better-held molecules, so a weaker one may go sooner, and the last ones later. A method that has no value for it is given r²SCAN+rVV10's in the fates. Those and the uptakes are a freshly dosed layer's, before any co-reactant. A star marks what is bound to the surface, and ·H a molecule or ligand that has taken up a hydrogen.", "rates": {"about": "Rates are by transition-state theory, from each named method's energies on r²SCAN+rVV10's structures, with a value for each temperature. The spread is the range of the methods' logarithms. rev-vdW-DF2 and optB88-vdW are close kin, so their agreement shows little. Gases are ideal, with their translation, rigid rotation, symmetry number and spin. Calculated vibrations are r²SCAN+rVV10's harmonic ones, of the whole molecule and of the surface's light atoms that it engages. A small imaginary one counts as real, and any under 50 cm⁻¹ is raised to that. Vibrations from the clean face are r²SCAN+rVV10's harmonic ones for the same sort of state without the inhibitor, so they leave out any entropy that crowding takes. Estimated vibrations come from a rule of ours, which turns a gas's rigid motions into soft vibrations and is fitted to calculated ones, so their prefactors are only typical ones. On 919 calculated states, most of them outside that fit, it misses the free energy's thermal part by 12% on average (about 13-fold in a rate at 280 °C), and by far more with bulky ligands, so it's shifted to match a like calculated state where there is one. Every site is taken to cover 0.2 nm², to match the calculated one, to ignore its neighbours and to trap each molecule that strikes it while it's empty. Desorption follows from that by detailed balance. “At once” marks a constant over kT/h, about 10¹³ s⁻¹, where this theory fails and no spread is given. A reaction's rate is how fast an unreacted site is converted for good, if that were its only reaction. A product can fall back until its by-product leaves, or until a further step uses it up, which is assumed to take a second. Only the time that a site spends unreacted is counted, so a rate can exceed that step's. A layer's group that leaves as a molecule counts as lost only once it's in the gas. An H atom that splits off an arriving molecule on a metal is assumed not to return. The rate includes the wait for a molecule, so it can't exceed the collisions, and methods that all reach that limit may still differ on the barrier. Tunnelling, other conformers and a weakly bound molecule's free gliding are left out, so the spread isn't the whole error. These are single steps on an ideal face, and not rates of growth.", "celsius": [150, 250, 350], "pressures_Pa": {"precursor": 10, "inhibitor": 100, "co-reactant": 100}}, "surfaces": {"Cu(111)": {"is": "bare Cu(111)", "work_function_eV": {"r²SCAN+rVV10": 4.93}}, "HfO₂": {"is": "amorphous HfO₂ with 6.7 OH per nm²", "note": "This is one patch of 1.2 nm² of one glass, whose sites differ from each other and from other patches'.", "slab's_band_edges_from_the_vacuum_eV": {"r²SCAN+rVV10": {"highest_filled": -5.69, "lowest_empty": -1.4}, "HSE06-D3(BJ)": {"highest_filled": -6.39, "lowest_empty": -1.07}}}}, "precursor_on_the_clean_surfaces": {"Cu(111)": {"cell": "0.88 nm², 64 atoms before the gas, 4×4 k-points and 510 eV", "whole_molecule": {"shortest_distances_Å": {"its Hf to the face's Cu": 2.51, "its Cl to the face's Cu": 2.43}, "its_most_stretched_bond": "Hf–Cl, by 8%", "bader_charge_of_the_bound_molecule_e": -0.3, "binding_energy_eV": {"r²SCAN+rVV10": -1.24, "rev-vdW-DF2": -0.72, "optB88-vdW": -0.78, "spread": "0.52 eV (42%)"}, "vibrations": "calculated", "desorption": {"log10_prefactor_per_second_at_250_C": 16.5, "log10_rate_constant_per_second": {"r²SCAN+rVV10": [3.0, 5.6, 7.4], "rev-vdW-DF2": [9.2, 10.6, 11.6], "optB88-vdW": [8.5, 10.1, 11.1], "spread": [6.2, 5.0, 4.2]}}}, "fastest_reaction_by_r²SCAN+rVV10_at_250_C": {"equation": "HfCl₄ → HfCl₃* + Cl*", "doubts": ["Some of these results are doubtful; see the notes after them."], "sort": "scission of its Hf–Cl bond", "lengths_at_its_top_Å": {"Hf–Cl, parting": 2.95}, "bader_charge_of_the_gas's_atoms_at_its_end_e": -0.21, "reaction_energy_eV": {"r²SCAN+rVV10": -1.19, "rev-vdW-DF2": -0.71, "optB88-vdW": -0.77, "spread": "0.48 eV (40%)"}, "vibrations": "calculated", "log10_prefactor_per_second_at_250_C": 12.8, "notes_on_the_results": {"doubts": ["By r²SCAN+rVV10 at 250 °C its product mostly falls back, so its rate rests on the assumed further step, and would be higher if that is quicker, as when its parts move apart on the metal or one of them desorbs."]}}}, "HfO₂": {"cell": "1.19 nm², 105 atoms before the gas, 1×1 k-points and 540 eV", "whole_molecule": {"shortest_distances_Å": {"its Hf to the face's O": 2.13, "its Cl to the face's Hf": 2.75, "its Cl to the face's H": 2.24}, "its_most_stretched_bond": "Hf–Cl, by 9%", "bader_charge_of_the_bound_molecule_e": -0.12, "binding_energy_eV": {"r²SCAN+rVV10": -2.85, "rev-vdW-DF2": -2.36, "optB88-vdW": -2.59, "HSE06-D3(BJ)": -3.03, "ωB97M-V": -3.01, "spread": "0.67 eV (24%)"}, "vibrations": "calculated", "desorption": {"log10_prefactor_per_second_at_250_C": 17.6, "log10_rate_constant_per_second": {"r²SCAN+rVV10": [-15.0, -8.7, -4.5], "rev-vdW-DF2": [-9.2, -4.1, -0.6], "optB88-vdW": [-11.9, -6.3, -2.5], "HSE06-D3(BJ)": [-17.2, -10.5, -6.0], "ωB97M-V": [-16.9, -10.3, -5.9], "spread": [8.0, 6.4, 5.4]}}}, "fastest_reaction_by_r²SCAN+rVV10_at_250_C": {"equation": "O–H* + HfCl₄ → O–HfCl₃* + HCl", "sort": "exchange of its Cl with the face's O–H", "lengths_at_its_top_Å": {"O–H, parting": 1.39, "H–Cl, forming": 1.43, "Hf–O, forming": 1.88}, "reaction_energy_with_the_by_product_in_the_gas_eV": {"r²SCAN+rVV10": -1.53, "rev-vdW-DF2": -1.23, "optB88-vdW": -1.38, "HSE06-D3(BJ)": -1.68, "ωB97M-V": -1.65, "spread": "0.45 eV (29%)"}, "desorption_barrier_of_the_by_product_eV": {"r²SCAN+rVV10": 0.39, "rev-vdW-DF2": 0.37, "optB88-vdW": 0.41, "HSE06-D3(BJ)": 0.42, "ωB97M-V": 0.34, "spread": "0.08 eV (21%)"}, "vibrations": "calculated", "log10_prefactor_per_second_at_250_C": 12.5}, "other_reactions": [{"equation": "HfCl₄ → HfCl₃* + Cl*", "notes_on_the_results": {"doubts": ["At 250 °C its product mostly falls back."]}}]}}, "inhibitor_on_the_clean_surfaces": {"Cu(111)": {"cell": "0.88 nm², 64 atoms before the gas, 4×4 k-points and 510 eV", "whole_molecule": {"shortest_distances_Å": {"its C to the face's Cu": 2.02}, "its_most_stretched_bond": "C–C, by 14%", "bader_charge_of_the_bound_molecule_e": -0.7, "binding_energy_eV": {"r²SCAN+rVV10": -2.04, "rev-vdW-DF2": -1.55, "optB88-vdW": -1.49, "spread": "0.55 eV (27%)"}, "vibrations": "calculated", "desorption": {"log10_prefactor_per_second_at_250_C": 18.9, "log10_rate_constant_per_second": {"r²SCAN+rVV10": [-4.9, -0.3, 2.8], "rev-vdW-DF2": [0.9, 4.4, 6.7], "optB88-vdW": [1.6, 5.0, 7.2], "spread": [6.5, 5.3, 4.4]}}}, "fastest_reaction_by_r²SCAN+rVV10_at_250_C": {"equation": "BuCCH → C₆H₉* + H*, by C–H scission", "doubts": ["Some of these results are doubtful; see the notes after them."], "sort": "scission of its C–H bond", "lengths_at_its_top_Å": {"C–H, parting": 1.55}, "bader_charge_of_the_gas's_atoms_at_its_end_e": -0.81, "reaction_energy_eV": {"r²SCAN+rVV10": -1.56, "rev-vdW-DF2": -1.04, "optB88-vdW": -1.03, "spread": "0.53 eV (34%)"}, "vibrations": "calculated", "log10_prefactor_per_second_at_250_C": 14.2, "notes_on_the_results": {"doubts": ["By r²SCAN+rVV10 at 250 °C its H could return within a second, so its rate holds only if that H is carried off."]}}}}, "inhibitor_layers": {"Cu(111)": {"form": "a layer of C₆H₉ from BuCCH, held by C–Cu bonds (BuCCH → C₆H₉* + ½ H₂)", "molecules_in_the_cell": 9, "molecules_per_nm2": 6.1, "height_Å": 8.3, "bonds_to_the_face": {"C–Cu": {"for_each_molecule": 3.0, "mean_Å": 2.05}}, "share_of_the_face_hidden_from_above": 0.98, "widest_opening_from_above_Å": 0.3, "widest_opening_with_one_missing_Å": 2.9, "energy_of_adding_the_first_eV": {"r²SCAN+rVV10": -1.28, "rev-vdW-DF2": -0.9, "optB88-vdW": -0.93, "spread": "0.38 eV (30%)"}, "loss_by_H₂O": {"equation": "C₆H₉* + H₂O → BuCCH + OH*", "doubts": ["Some of these results are doubtful; see the notes after them."], "reaction_energy_with_the_by_product_in_the_gas_eV": {"r²SCAN+rVV10": 1.46, "rev-vdW-DF2": 1.41, "optB88-vdW": 1.59, "spread": "0.18 eV (12%)"}, "vibrations": "calculated", "log10_rate_per_molecule_per_second": {"r²SCAN+rVV10": [-9.1, -5.9, -3.8], "rev-vdW-DF2": [-8.5, -5.8, -4.5], "optB88-vdW": [-10.6, -7.2, -5.2], "spread": [2.1, 1.4, 1.4]}, "notes_on_the_results": {"doubts": ["This is of H₂O's binding. The face has rearranged under the bound molecule, in that 1 of its Cu–C bonds parted. The binding includes that, and no barrier to it was searched for."]}}}, "HfO₂": {"form": "a layer of C₆H₉ from BuCCH, held by C–Hf bonds, in place of some of the face's OH (BuCCH + OH* → C₆H₉* + H₂O)", "molecules_in_the_cell": 6, "molecules_per_nm2": 5.0, "height_Å": 5.5, "bonds_to_the_face": {"C–Hf": {"for_each_molecule": 2.2, "mean_Å": 2.44}}, "share_of_the_face_hidden_from_above": 0.97, "widest_opening_from_above_Å": 1.2, "widest_opening_with_one_missing_Å": 2.6, "face's_protons_left_in_the_cell": {"O–H": 2}, "energy_of_adding_the_first_eV": {"r²SCAN+rVV10": 0.37, "rev-vdW-DF2": 0.45, "optB88-vdW": 0.31, "HSE06-D3(BJ)": 0.15, "ωB97M-V": 0.27, "spread": "0.30 eV (81%)"}, "loss_by_heat": {"equation": "C₆H₉* + H* → BuCCH", "doubts": ["Some of these results are doubtful; see the notes after them."], "reaction_energy_with_the_by_product_in_the_gas_eV": {"r²SCAN+rVV10": 0.56, "rev-vdW-DF2": 0.34, "optB88-vdW": 0.59, "HSE06-D3(BJ)": 0.62, "ωB97M-V": 0.65, "spread": "0.31 eV (55%)"}, "vibrations": "calculated", "log10_rate_per_molecule_per_second": {"r²SCAN+rVV10": [6.2, 7.6, 8.6], "rev-vdW-DF2": [7.6, 8.8, 9.5], "optB88-vdW": [7.6, 8.7, 9.5], "HSE06-D3(BJ)": [5.3, 6.9, 8.0], "ωB97M-V": [3.6, 5.5, 6.8], "spread": [4.0, 3.3, 2.7]}, "notes_on_the_results": {"doubts": ["The step C₆H₉* + H* → BuCCH uses up a cell's 2 remaining acidic H, so by itself it can take at most 2 of its 6 molecules, and only thins the layer.", "The layer is crowded, in that its weakest molecule gains 0.5 eV less than a lone one in r²SCAN+rVV10. Any one molecule's loss can relieve that, so a fast loss may only thin the layer."]}}, "loss_by_H₂O": {"equation": "C₆H₉* + H₂O → BuCCH + OH*", "doubts": ["Some of these results are doubtful; see the notes after them."], "reaction_energy_with_the_by_product_in_the_gas_eV": {"r²SCAN+rVV10": -0.73, "rev-vdW-DF2": -0.74, "optB88-vdW": -0.51, "HSE06-D3(BJ)": -0.55, "ωB97M-V": -0.5, "spread": "0.24 eV (33%)"}, "vibrations": "calculated", "log10_rate_per_molecule_per_second": {"r²SCAN+rVV10": [5.2, 4.7, 4.3], "rev-vdW-DF2": [4.8, 4.3, 3.9], "optB88-vdW": [4.5, 4.0, 3.7], "HSE06-D3(BJ)": [2.6, 2.5, 2.4], "ωB97M-V": [1.5, 1.7, 1.8], "spread": [3.7, 3.0, 2.5]}, "notes_on_the_results": {"doubts": ["The layer is crowded, in that its weakest molecule gains 0.5 eV less than a lone one in r²SCAN+rVV10. Any one molecule's loss can relieve that, so a fast loss may only thin the layer."]}}, "notes_on_the_results": {"doubts": ["At 200 °C, with the inhibitor at 100 Pa and what it gives off at 0.1 Pa, this layer's free energy is about 3.7 eV a cell above that of the clean face, by r²SCAN+rVV10 and a lone molecule's thermal terms. So it would fill only with more of the inhibitor, or less of that gas."]}}}, "precursor_on_a_full_layer": {"Cu(111)": {"note": "These take the layer as given, though r²SCAN+rVV10 doesn't show it to stay at 150 °C.", "cell": "1.48 nm², with 243 atoms in the slab and its layer, 2×2 k-points and a cutoff of 510 eV", "whole_molecule": {"shortest_distances_Å": {"its Hf to an inhibitor's H": 2.94}, "height_of_its_Hf_above_the_undisturbed_layer's_highest_heavy_atom_Å": 3.7, "bader_charge_of_the_bound_molecule_e": -0.07, "binding_energy_eV": {"r²SCAN+rVV10": -0.31, "rev-vdW-DF2": -0.28, "optB88-vdW": -0.43, "spread": "0.15 eV (48%)"}, "vibrations": "estimated", "desorption": {"log10_rate_constant_per_second": {"r²SCAN+rVV10": ["at once", "at once", "at once"], "rev-vdW-DF2": ["at once", "at once", "at once"], "optB88-vdW": [12.7, "at once", "at once"]}}}, "reactions": "No attack on the inhibitor was searched, since none of the usual sorts suits it and this precursor. The products of scission of its Hf–Cl bond didn't keep their bonds as DFT relaxed them."}}, "precursor_on_a_layer_with_one_molecule_missing": {"Cu(111)": {"note": "These take the layer as given, though r²SCAN+rVV10 doesn't show it to stay at 150 °C.", "cell": "1.48 nm², with 228 atoms in the slab and its layer, 2×2 k-points and a cutoff of 510 eV", "whole_molecule": {"shortest_distances_Å": {"its Hf to an inhibitor's H": 3.15}, "height_of_its_Hf_above_the_undisturbed_layer's_highest_heavy_atom_Å": 1.7, "bader_charge_of_the_bound_molecule_e": -0.07, "binding_energy_eV": {"r²SCAN+rVV10": -0.55, "rev-vdW-DF2": -0.47, "optB88-vdW": -0.68, "spread": "0.21 eV (38%)"}, "vibrations": "estimated", "desorption": {"log10_prefactor_per_second_at_250_C": 16.5, "log10_rate_constant_per_second": {"r²SCAN+rVV10": [11.3, 12.3, 12.9], "rev-vdW-DF2": [12.2, 13.0, "at once"], "optB88-vdW": [9.7, 11.0, 11.9], "spread": [2.5, 2.0, null]}}}, "reactions": "No attack on the inhibitor was searched, since none of the usual sorts suits it and this precursor. The products of scission of its Hf–Cl bond didn't keep their bonds as DFT relaxed them."}, "HfO₂": {"note": "These take the layer as given, though r²SCAN+rVV10 doesn't show it to stay at 150 or 250 or 350 °C.", "cell": "1.19 nm², with 170 atoms in the slab and its layer, 1×1 k-points and a cutoff of 540 eV", "doubts": ["Some of these results are doubtful; see the notes after them."], "not_searched": ["No attack on the inhibitor was searched, since none of the usual sorts suits it and this precursor."], "whole_molecule": {"shortest_distances_Å": {"its Cl to an inhibitor's H": 2.76}, "height_of_its_Hf_above_the_undisturbed_layer's_highest_heavy_atom_Å": -0.2, "bader_charge_of_the_bound_molecule_e": 0.0, "binding_energy_eV": {"r²SCAN+rVV10": -0.6, "rev-vdW-DF2": -0.51, "optB88-vdW": -0.78, "HSE06-D3(BJ)": -0.69, "ωB97M-V": -0.69, "spread": "0.27 eV (45%)"}, "vibrations": "estimated", "desorption": {"log10_prefactor_per_second_at_250_C": 16.5, "log10_rate_constant_per_second": {"r²SCAN+rVV10": [10.7, 11.8, 12.6], "rev-vdW-DF2": [11.7, 12.6, "at once"], "optB88-vdW": [8.5, 10.0, 11.1], "HSE06-D3(BJ)": [9.5, 10.9, 11.8], "ωB97M-V": [9.6, 10.9, 11.8], "spread": [3.2, 2.6, null]}}}, "notes_on_the_results": {"doubts": ["The whole precursor also has a lower state between the inhibitors. In r²SCAN+rVV10 it lies at -1.59 eV from the gas, and a held structure on that way in at -0.24. The rates don't wait in it, and so may be too high where it's cool."]}}}, "comparison": {"about": "These are calculated steps on ideal slabs, and no forecast of whether or where a film grows, even where the methods agree. A rule that we built on such steps called 22 of 50 published cases of selective deposition rightly (44%), where always saying “no selectivity” gets 25. What follows comes from the same states as the rates above. The precursor's uptake is how often an empty site gains it for at least a second. Where the bound molecule stays that long, every collision is assumed to count, less any that a calculated saddle before that state turns back. Otherwise it's the collisions times the chance of its likeliest reaction that leaves its central atom there. It has a range where a product can fall back or carry that atom off, or where the whole molecule, if it ignored its neighbours, would fill most sites but leaves within a second, as the further step that uses that state up takes a second or no time. Where r²SCAN+rVV10 has a by-product leave within that second, its calculated exit is the further step, and gives no range. By our own criterion the inhibitor stays where a lone molecule takes the layer's form within 100 s at 100 Pa, and then can't return to the gas within a second. A form that loses an H to a metal, or an acidic one to a bare metallic nitride's N or a metal's adsorbed O (whose hop to the metal is assumed), stays instead unless it's over 0.2 eV uphill in free energy, with that H adsorbed or gone as H₂ at 0.1 Pa, and always where we lack the H's energy. The layer is then taken to be complete, unless heat removes one of its molecules, or takes one over the top of a scission on a metal (other than a β hydrogen's), within a second, which may only thin it, and the precursor then has no rate. Nor has it where a form that wouldn't last crosses such a top, or loses one of two fragments other than H, sooner than it returns to the gas. Otherwise, where no form stays the surface is taken to be clean, though a few molecules may still break there, and where only another form does, whose layer wasn't calculated, the precursor has no rate. A layer is full by our own cut-off on what a further molecule gains, and a missing molecule's site is as it was before the inhibitor came. Further bonds, cross-links and reactions of a molecule's leftover ligands are left out, and only a few sorts of loss were searched. A form that has given off a by-product is assumed not to return, though on a hydroxylated oxide it might, by taking a neighbouring OH's proton.", "the_inhibitor's_fate": {"Cu(111)": {"note": "These leave out its decomposition, which has no calculated rate.", "r²SCAN+rVV10": ["stays in another form", "stays unless it decomposes", "stays unless it decomposes"], "rev-vdW-DF2": ["reacts too slowly to stay", "stays unless it decomposes", "stays unless it decomposes"], "optB88-vdW": ["reacts too slowly to stay", "stays unless it decomposes", "stays unless it decomposes"]}, "HfO₂": {"r²SCAN+rVV10": ["has no known fate (its layer's energies and a lone molecule's disagree)", "is thinned by heat", "is thinned by heat"], "rev-vdW-DF2": ["reacts too slowly to stay", "has no known fate (its layer's energies and a lone molecule's disagree)", "is thinned by heat"], "optB88-vdW": ["has no known fate (its layer's energies and a lone molecule's disagree)", "is thinned by heat", "is thinned by heat"], "HSE06-D3(BJ)": ["is thinned by heat", "is thinned by heat", "is thinned by heat"], "ωB97M-V": ["has no known fate (its layer's energies and a lone molecule's disagree)", "is thinned by heat", "is thinned by heat"]}}, "log10_of_the_precursor's_uptake_on_Cu(111)_over_that_on_HfO₂": {"without the inhibitor": {"r²SCAN+rVV10": ["-3.0 to 0.0", "-5.5 to 0.0", "-7.2 to 0.0"], "rev-vdW-DF2": ["-8.8 to 0.0", "-10.2 to 0.0", "-11.1 to -0.1"], "optB88-vdW": ["-8.1 to 0.0", "-9.6 to 0.0", "-10.6 to 0.0"], "spread": [5.8, 4.7, 3.9]}}, "at_250_C": {"the inhibitor": "By r²SCAN+rVV10, on Cu(111) the inhibitor stays unless it decomposes, and on HfO₂ it is thinned by heat. On Cu(111) the layer's form lasts only if the H that it loses is carried off. On Cu(111) no rate is given for the layer's loss by heat. On HfO₂ heat removes a better-held molecule of the layer in about 10^-8 s (C₆H₉* + H* → BuCCH, +0.6 eV), but that uses up the acidic H, and so only thins it. What that leaves can differ from the calculated gap. On HfO₂ H₂O removes a better-held molecule of the layer in about 10^-5 s (C₆H₉* + H₂O → BuCCH + OH*, -0.7 eV), which may only thin it, as it's crowded. What that leaves can differ from the calculated gap. By rev-vdW-DF2, on HfO₂ it has no known fate (its layer's energies and a lone molecule's disagree).", "without the inhibitor": "By r²SCAN+rVV10, on Cu(111) the precursor is taken up by reacting (HfCl₄ → HfCl₃* + Cl*), at about 10^-1 s⁻¹, or at about 10^4 s⁻¹ if that product, which can fall back, is used up at once. On HfO₂ the precursor binds by 2.8 eV and stays, and is assumed to be taken up at every collision, which is an upper limit, as any barrier on its way in is left out. Its calculated uptake is left undecided between the two by all 3 methods."}}, "run_times": {"about": "Measured hours of all the calculations that this pair draws on, most of which other records share. A card is a GPU.", "programs": ["dft", "dft", "PET-MAD-S 1.6.0", "dft-python", "simple-dftd3 1.7"], "r²SCAN+rVV10": {"core_hours": 1744.18}, "rev-vdW-DF2": {"core_hours": 263.15}, "optB88-vdW": {"core_hours": 205.17}, "HSE06-D3(BJ)": {"core_hours": 234.32, "card_hours": 0.1}, "ωB97M-V": {"core_hours": 693.09, "card_hours": 0.24}, "searches, and other runs": {"core_hours": 808.31, "card_hours": 0.34}}}